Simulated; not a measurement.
{"formula": "Ba2Zn2As2O", "space_group": "P6_3/mmc", "property": "electronic permittivity and Born charges", "method": {"name": "HSE06 perturbation theory, with the ions held, on the structure from r²SCAN", "program": "dft", "known_error": "In our tests of HSE06 on 19 crystals without moments, the electronic permittivity was typically 2% from the measured one, and at worst 35% too low."}, "notes": ["The structure's stability wasn't tested in HSE06.", "The remaining notes are on the crystal's structure and ground state.", "The gap of an oxide of Zn, Cd, In or tetravalent Sn in r²SCAN is often half the real one."], "caution": "Some of these results are doubtful; see the notes after them.", "structure": {"cell": {"a": 4.395, "c": 19.473}, "sites": [["Ba", "2a", 0, 0, 0], ["Ba", "2b", 0, 0, 0.25], ["Zn", "4f", "1/3", "2/3", 0.1437], ["As", "4f", "1/3", "2/3", 0.6113], ["O", "2c", "1/3", "2/3", 0.25]], "relaxed_in": "r²SCAN", "starting_structure": "a calculated one from the Open Quantum Materials Database"}, "values": {"electronic_permittivity": null, "refractive_index": null, "principal_refractive_indices": null, "birefringence": null, "reflectance_below_the_gap": null, "electronic_polarisability_Å3_per_formula_unit": null, "electronic_permittivity_tensor": null, "born_charges_e": null}, "ground_state": {"method": "r²SCAN", "program": "dft", "energy_above_hull_meV_per_atom": 0, "magnetic_order": "none"}, "notes_on_the_results": {"notes": ["The numbers that follow are only as calculated, and are too unsure to count as results. The response to a field didn't converge with the k-points of our usual mesh, and no finer one was run. The DFT code puts the error of ε∞ at 0.57.", "Electronic permittivity ε∞, with the ions held: 10.28 in the plane of a and b and 6.69 along c, with a mean of 9.08. Well below the gap and above the vibrations, the mean gives a refractive index of 3.014, and the birefringence is 0.620, with the lower index for a field along c.", "Born charges in e, as means over directions: Ba1 +2.51 (principal values +2.36, +2.36 and +2.81), Ba2 +2.91 (principal values +2.59, +3.07 and +3.07), Zn +2.07 (principal values +1.64, +2.29 and +2.29), As −3.10 (principal values −3.62, −3.62 and −2.06), O −3.37 (principal values −4.55, −2.77 and −2.77).", "Where the gap without exact exchange is narrow or closed, as it is here, HSE06's electronic permittivity can be far off."]}, "run_times": {"this_property": ["HSE06 single point (14 atoms, 50 k-points): 23 s on 16 vCPUs (Intel Xeon).", "HSE06 DFPT permittivity and Born charges with their ground state (14 atoms, 50 k-points, 784-point k-mesh for the field's response in a reduced basis, 9-point k-mesh for the exact exchange in that response): 45 min on 32 vCPUs (Intel Xeon).", "Together these used 24 vCPU-hours."]}}